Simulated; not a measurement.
{"subject": "Diffusion of one Na adatom on monolayer 1T-ZrS₂", "series": ["Adatoms on monolayer 1T-ZrS₂, in which the adatom changes", "Na adatoms on free-standing monolayers, in which the monolayer changes"], "substrate": "The cell has Zr₁₆S₃₂ and one adatom, in 14.71 × 14.71 Å at 60°, and is 18.4 Å high. The sheet is free-standing, with no atom held, and its unstrained r²SCAN+rVV10 lattice constant is 3.678 Å. The clean slab was relaxed in each semilocal method, also from one random shake, which found nothing lower by over 0.02 eV.", "method": {"r²SCAN+rVV10": "Plane-wave PAW in the DFT code, with a cutoff of 450 eV (the middle of a smooth one), 2 × 2 k-points centred on Γ, Gaussian smearing of 0.01 eV extrapolated to zero, and a dipole correction. Spin is collinear, with a free moment. Each site and saddle is converged to 0.03 eV/Å on DFT's own forces, and each saddle's DFT curvature along its path is negative or nearly zero, unless a doubt says otherwise. Forces had an SCF tolerance of 1e-6 eV an atom, which is looser than the default. Each energy had the default, and the program's search for lower electronic states.", "rev-vdW-DF2": "Converged in the same way at its own lattice constant (-0.4%), with a cutoff of 420 eV. Its points began at r²SCAN+rVV10's, and it had no search of its own for other sites or paths.", "PBEsol": "Converged in the same way at its own lattice constant (-1.2%), with a cutoff of 420 eV. Its points began at r²SCAN+rVV10's, and it had no search of its own for other sites or paths.", "HSE06+D3(BJ)": "Single points on r²SCAN+rVV10's structures, at 420 eV, with the search for lower electronic states. D3 has its published weights, under which its coefficients can jump along a path, so the barriers are HSE06's without it. Only each route's highest saddle was repeated.", "search": "The learned potential PET-MAD-S v1.6.0, corrected to this case's 13 r²SCAN+rVV10 points, proposed the structures. From 8 unlike places it found 2 sites and traced 2 paths between sites. Exchange with the surface's atoms isn't covered. Every energy here is DFT's, but which sites a saddle joins, and the stability of each point in other directions, rest on that corrected potential.", "left_out": "The energies have no zero-point or thermal part, and no spin–orbit coupling. The cell is neutral, and the surface has no defects but those named."}, "known_errors": ["Against 87 measured barriers on flat faces, mostly of metals, r²SCAN+rVV10's median error is 26% (0.08 eV), more often too high than too low, which misses our mark of 20%. Between cases that share an adatom or a substrate and differ by over 0.1 eV, it has the right order in 169 of 186 pairs, with a mean error of 47% of the mean difference. The measurements have errors too, and those of different laboratories sometimes differ severalfold. Only 9 of them aren't on metals (Ge(001), Si(001), TiO2(110), graphene), and there the median error is 31% (0.09 eV), or 26% in PBEsol.", "Against 26 measured adsorption energies of metal atoms, nearly all on metals, r²SCAN+rVV10's median error is 26% (0.53 eV; always guessing the measured median gives 15%), and it binds too strongly in 21. That misses our mark of 10%.", "A harder search from other starts, begun on another potential, was made for 10 random cases of this sort. It changed 1 of 8 barriers by over 0.03 eV (+0.03 eV), and 1 more had a value in only one of the searches. Rearranged structures are only met by chance, and it met one over 0.1 eV below the usual search's lowest in none of those cases. In one its lowest site was 0.4 eV (15%) higher.", "In 5 random cases on sheets, a wider cell changed barriers by a mean of 0.01 eV (2% of their mean size) and at most 0.02 eV, and adsorption energies by a mean of 0.03 eV (1% of their mean size) and at most 0.08 eV. In 1 case the larger cell gave no barrier."], "meanings": "An adsorption energy is from the clean slab and the free atom, and is negative where the atom binds. A barrier for hopping is the highest saddle on the lowest route that was found from the adatom's lowest site to a copy of it, less that site's energy. A structure counts as rearranged, and not as a site, if an atom of the slab has left its place, or if the adatom lies over 2 Å below where it would touch the slab from above (by covalent radii).", "doubts": ["Some of these results are doubtful; see the notes after them."], "energies_eV": {"barrier for hopping, in the easiest direction": {"r²SCAN+rVV10": 0.145, "rev-vdW-DF2": 0.129, "PBEsol": 0.136, "HSE06": 0.135}, "adsorption energy": {"r²SCAN+rVV10": -2.647, "rev-vdW-DF2": -2.5, "PBEsol": -2.634, "HSE06+D3(BJ)": -2.573}}, "agreement_between_methods": ["The barrier for hopping spans 0.016 eV among these 4 methods, or 12% of their mean size.", "The adsorption energy spans 0.147 eV among these 4 methods, or 6% of their mean size.", "They agree on the sign of each energy that more than one of them gives."], "rates_per_second": {"about": "At 25, 100, 250 and 400 °C, for crossing one copy of that saddle from the site that its barrier counts from, by transition-state theory with no tunnelling or recrossing. Every method takes r²SCAN+rVV10's prefactors, which treat the adatom alone, on a held slab, as a quantum harmonic oscillator. The prefactors haven't been checked against measurements, and an error of 0.1 eV in a barrier changes a rate 49-fold at 25 °C and 5.6-fold at 400 °C.", "hopping, in the easiest direction": {"prefactor": "3.0e12, 3.0e12, 3.0e12, 3.0e12 (from vibrations of 3.8, 3.8 and 5.1 THz at the site, and 4.5 and 5.5 THz across the saddle)", "note": "The barrier is under 3 kT from 250 °C in rev-vdW-DF2 and HSE06, and from 400 °C in r²SCAN+rVV10 and PBEsol. The motion is then no longer by separate hops, and the rate is only a scale.", "r²SCAN+rVV10": "1.1e10, 3.3e10, 1.2e11, 2.4e11", "rev-vdW-DF2": "2.0e10, 5.4e10, 1.7e11, 3.2e11", "PBEsol": "1.5e10, 4.3e10, 1.4e11, 2.8e11", "HSE06": "1.6e10, 4.5e10, 1.5e11, 2.9e11", "fastest_over_slowest": "1.9, 1.6, 1.4, 1.3"}}, "routes_in_r²SCAN+rVV10": {"barrier for hopping, in the easiest direction": "Routes of this height span the whole plane. On the corrected potential one of them has 2 moves, of 2.1 and 2.1 Å, and advances by (-3.7, 0.0) Å."}, "sites_and_saddles_in_r²SCAN+rVV10": {"lowest site": {"place": "the site above a chalcogen of the lower plane", "nearest_neighbours_A": "3 S at 2.74, 3 Zr at 3.92", "height_over_the_clean_slab's_outermost_atom_A": 1.74, "most_displaced_atom_of_the_slab": "Zr, by 0.10 Å", "adatom's_Bader_charge_e": 0.9, "adatom's_Hirshfeld_moment_muB": 0.0, "cell's_moment_muB": 0.5, "atoms_around_the_adatom_A": "Na 0.00 0.00 0.00; S 1.82 -1.05 -1.75; S 0.00 2.11 -1.75; S -1.83 -1.05 -1.75; Zr 1.86 1.08 -3.28; Zr 0.00 -2.15 -3.28; Zr -1.86 1.07 -3.28"}, "saddle of the hop": {"energy_over_the_lowest_site_eV": 0.145, "place": "1.0 Å from the site above Zr", "nearest_neighbours_A": "2 S at 2.68, 1 S at 3.60, 1 Zr at 3.67", "height_over_the_clean_slab's_outermost_atom_A": 1.91, "most_displaced_atom_of_the_slab": "Zr, by 0.19 Å", "adatom's_Bader_charge_e": 0.91, "adatom's_Hirshfeld_moment_muB": 0.0, "cell's_moment_muB": 0.5, "adatom's_rough_share_of_the_motion_along_the_path": 0.97, "atoms_around_the_adatom_A": "Na 0.00 0.00 0.00; S 1.83 0.06 -1.96; S -1.83 0.06 -1.96; S 0.00 -3.04 -1.92; Zr 0.00 -1.01 -3.53; S 0.00 3.20 -1.90"}, "other site 1": {"energy_over_the_lowest_site_eV": 0.05, "place": "the site above Zr", "nearest_neighbours_A": "1 S at 2.77, 2 S at 2.78, 1 Zr at 3.47", "height_over_the_clean_slab's_outermost_atom_A": 1.81, "most_displaced_atom_of_the_slab": "Zr, by 0.22 Å", "adatom's_Bader_charge_e": 0.91, "adatom's_Hirshfeld_moment_muB": 0.0, "cell's_moment_muB": 0.5, "atoms_around_the_adatom_A": "Na 0.00 0.00 0.00; S 1.79 1.04 -1.84; S 0.00 -2.08 -1.84; S -1.80 1.04 -1.84; Zr 0.00 0.00 -3.47; S 0.00 4.22 -1.79; S 3.65 -2.11 -1.79; S -3.66 -2.11 -1.79"}}, "clean_surface": {"band_edges_on_a_Γ_centred_3x3_mesh_from_the_vacuum_eV": {"r²SCAN+rVV10": [-6.8, -5.26], "HSE06+D3(BJ)": [-7.11, -5.08]}, "the_same_at_the_k_points_of_the_adatom's_runs,_which_can_miss_the_edges": {"r²SCAN+rVV10": [-6.8, -5.27], "HSE06+D3(BJ)": [-7.11, -5.08]}}, "free_atom": {"moment_muB": {"r²SCAN+rVV10": 1.0, "rev-vdW-DF2": 1.0, "PBEsol": 1.0, "HSE06+D3(BJ)": 1.0}}, "notes_on_the_results": {"doubts": ["In r²SCAN+rVV10 the lowest site, saddle of the hop and other site 1 have partly filled or nearly touching levels, so the energy and moment there may depend on the cell and the k-mesh, and no polaron was sought.", "For the lowest site and saddle of the hop, the program warned in HSE06+D3(BJ) of excitonic instability.", "For the lowest site and saddle of the hop, the program warned in HSE06+D3(BJ) that the state's uneven filling of the k-points may be an artefact of exact exchange.", "In HSE06+D3(BJ) the lowest site and saddle of the hop have partly filled or nearly touching levels, so the energy and moment there may depend on the cell and the k-mesh, and no polaron was sought."]}, "run_times": ["r²SCAN+rVV10 scan of a sheet's lattice constant in the DFT code (3 atoms): 15 s on 8 vCPUs (AMD EPYC).", "r²SCAN+rVV10 relaxation of a clean slab (48 atoms): 91 s on 16 vCPUs (AMD EPYC).", "search for sites and paths on the learned potential PET-MAD-S v1.6.0 (49 atoms): 52 s on 8 vCPUs (AMD EPYC).", "r²SCAN+rVV10 single points that steer the search in the DFT code, 5 runs (49 atoms): 10 to 19 s each on one H100.", "search for sites and paths on the learned potential PET-MAD-S v1.6.0, corrected to the DFT points so far, 3 runs (49 atoms): 67 to 121 s each on 8 vCPUs (AMD EPYC, Intel Xeon).", "r²SCAN+rVV10 points that settle a minimum, and its search for lower states, in the DFT code, 2 runs (49 atoms): 31 to 44 s each on one H100.", "r²SCAN+rVV10 points that settle a saddle, and its search for lower states, in the DFT code (49 atoms): 36 s on one H100.", "r²SCAN+rVV10 single point of a clean slab, with the search for lower states, in the DFT code (48 atoms): 91 s on 16 vCPUs (AMD EPYC).", "r²SCAN+rVV10 states of a free atom in the DFT code (1 atoms): 26 s on 8 vCPUs (AMD EPYC).", "r²SCAN+rVV10 single point of a clean slab, for its band edges, in the DFT code (48 atoms): 8 s on one H200.", "r²SCAN+rVV10 single points for the adatom's vibrations in the DFT code, 2 runs (49 atoms): 26 to 30 s each on one H100.", "rev-vdW-DF2 scan of a sheet's lattice constant in the DFT code (3 atoms): 20 s on 8 vCPUs (AMD EPYC).", "rev-vdW-DF2 relaxation of a clean slab, 2 runs (48 atoms): 13 to 60 s each on 16 vCPUs (AMD EPYC).", "rev-vdW-DF2 single point of a clean slab, with the search for lower states, in the DFT code (48 atoms): 45 s on 16 vCPUs (AMD EPYC).", "rev-vdW-DF2 states of a free atom in the DFT code (1 atoms): 87 s on 8 vCPUs (Intel Xeon).", "rev-vdW-DF2 points that settle a minimum, and its search for lower states, in the DFT code, 2 runs (49 atoms): 23 to 38 s each on one H100.", "rev-vdW-DF2 points that settle a saddle, and its search for lower states, in the DFT code (49 atoms): 34 s on one H100.", "PBEsol scan of a sheet's lattice constant in the DFT code (3 atoms): 11 s on 8 vCPUs (AMD EPYC).", "PBEsol relaxation of a clean slab, 2 runs (48 atoms): 12 to 39 s each on 16 vCPUs (AMD EPYC).", "PBEsol single point of a clean slab, with the search for lower states, in the DFT code (48 atoms): 30 s on 16 vCPUs (AMD EPYC).", "PBEsol states of a free atom in the DFT code (1 atoms): 9 s on 8 vCPUs (AMD EPYC).", "PBEsol points that settle a minimum, and its search for lower states, in the DFT code, 2 runs (49 atoms): 20 to 35 s each on one H100.", "PBEsol points that settle a saddle, and its search for lower states, in the DFT code (49 atoms): 33 s on one H100.", "HSE06+D3(BJ) single point of a clean slab, with the search for lower states, in the DFT code (48 atoms): 27 s on one H200.", "HSE06+D3(BJ) states of a free atom in the DFT code (1 atoms): 36 s on 8 vCPUs (AMD EPYC).", "HSE06+D3(BJ) single point of a clean slab, for its band edges, in the DFT code (48 atoms): 14 s on one H200.", "HSE06+D3(BJ) single points, with the search for lower states, in the DFT code (49 atoms): 98 s on one H100."]}